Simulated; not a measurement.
{"formula": "C20H32CdN4O6S2", "space_group": "P-1", "property": "refractive index and optical absorption", "method": {"name": "r²SCAN+rVV10 by independent particles, moved to HSE06's gap, without excitons, local fields, phonons or spin–orbit coupling", "program": "dft", "known_error": "In our tests on 54 crystals with direct gaps over 1.2 eV, it missed the refractive index measured below the gap by 3% on average, while Abbe numbers were about a quarter too high, and absorption near the edge was often only half the measured."}, "notes": ["Local fields would lower the index and the absorption most for light polarised perpendicular to its chains.", "Coordinates of k are in the reciprocal axes of the conventional cell.", "The remaining notes are on the crystal's structure and ground state.", "The gap in r²SCAN+rVV10 is typically 20 to 30% too narrow, by our tests."], "structure": {"cell": {"a": 7.469, "b": 8.879, "c": 9.36, "alpha": 72.4, "beta": 84.32, "gamma": 71.44}, "sites": [["N", "2i", 0.0736, 0.2241, 0.8178], ["N", "2i", 0.1236, 1.0059, 0.2153], ["H", "2i", 0.0071, 0.404, 0.9325], ["H", "2i", 0.0052, 0.4867, 0.7342], ["H", "2i", 0.0391, 0.3135, 0.5812], ["H", "2i", 0.0288, 0.2608, 0.1914], ["H", "2i", 0.1193, 0.8506, 0.6983], ["H", "2i", 0.096, 0.1361, 0.3772], ["H", "2i", 0.168, 0.1018, 0.6543], ["H", "2i", 0.1817, 0.5889, 0.1723], ["H", "2i", 0.1648, 0.8433, 0.4366], ["H", "2i", 0.2137, 0.1983, 0.8365], ["H", "2i", 0.2534, 0.7521, 0.2903], ["H", "2i", 0.2578, 0.009, 0.1857], ["H", "2i", 0.3728, 0.5397, 0.9159], ["H", "2i", 0.39, 0.3838, 0.7421], ["H", "2i", 0.4007, 0.2616, 0.5993], ["H", "2i", 0.4073, 0.1125, 0.4181], ["Cd", "1a", 0, 0, 0], ["C", "2i", 0.03, 0.6089, 0.1718], ["C", "2i", 0.0272, 0.1454, 0.2752], ["C", "2i", 0.0456, 0.2008, 0.674], ["C", "2i", 0.1351, 0.8444, 0.3238], ["C", "2i", 0.4266, 0.5816, 0.8041], ["C", "2i", 0.4339, 0.4944, 0.7023], ["C", "2i", 0.4452, 0.3107, 0.4859], ["C", "2i", 0.4504, 0.2238, 0.3842], ["C", "2i", 0.4853, 0.7227, 0.7613], ["C", "2i", 0.4976, 0.546, 0.5546], ["O", "2i", 0.3135, 0.8193, 0.9859], ["O", "2i", 0.3426, 0.2541, 0.0229], ["O", "2i", 0.4695, 1.0017, 0.8046], ["S", "2i", 0.4819, 0.8316, 0.893]], "relaxed_in": "r²SCAN+rVV10", "starting_structure": "a measured one from the Crystallography Open Database"}, "values": {"refractive_index_at_long_wavelengths": 1.73, "electronic_permittivity": 2.98, "refractive_index_at_589_nm": 1.77, "refractive_index_at_589_nm_by_polarisation": {"at 33° from a": 1.6, "at 49° from b": 1.77, "at 30° from c": 1.91}, "birefringence_at_long_wavelengths": 0.255, "birefringence_at_589_nm": 0.311, "abbe_number": 24, "onset_of_direct_absorption_at_1_per_μm_eV": 4.06, "onset_above_band_gap_eV": 0.05, "onset_of_direct_absorption_at_10_per_μm_eV": 4.34, "direct_absorption_at_589_nm_per_μm": 0, "efficiency_of_an_ideal_solar_cell_0.5_μm_thick_by_direct_absorption_percent": 0.0}, "ground_state": {"method": "r²SCAN+rVV10", "program": "dft", "energy_above_hull_meV_per_atom": 164, "magnetic_order": "none"}, "notes_on_the_results": {"notes": ["Every transition is moved up by 0.96 eV, which makes the least direct gap 4.06 eV, as in HSE06. The band gap in HSE06 is 4.01 eV, and without phonons nothing is absorbed between the two.", "The transition across r²SCAN+rVV10's least direct gap, at the zone-boundary point k = (0.5, 0, 0.5), is weak: its Kane energy 2|p|²/m is 0.04 eV, as a mean over polarisations. The first transition at that point whose mean Kane energy is 1 eV or more lies 0.36 eV higher.", "Some polarisation reaches 1 per μm at 4.06 eV, and at 5.62 eV all of them do, a spread of 1.56 eV. The first polarisation lies at 22° from c and the last at 29° from c, 8° apart. In between, the strongest absorption falls back to 0.00 per μm, at 4.26 eV.", "Up to 11 eV, the mean ε₂, smoothed, has 5 peaks, of which the lowest in energy and the most prominent are 5.3 at 4.4 eV, 2.2 at 5.9 eV, 1.6 at 6.9 eV and 1.5 at 7.5 eV.", "The onsets share the error of HSE06's gap. In our tests on crystals other than halides to which it gave 4 to 6 eV, HSE06 missed 14 measured band gaps by 0.4 eV on average, nearly always too narrow, and 28 edges of absorption by as much, either way.", "The remaining notes are on the crystal's structure and ground state.", "Its volume ends 6% smaller than in the measured structure from which it began. The calculation leaves out thermal and zero-point expansion."]}, "run_times": {"this_property": ["HSE06 single point with band energies (65 atoms, 12 k-points, bands at 8 k-points): 54 s on 16 vCPUs (AMD EPYC).", "r²SCAN+rVV10 single point with independent-particle optics, 2 runs (65 atoms, 36 k-points): 34 s (1 k-point for the optics, 88 empty bands) and 8.5 min (145 empty bands) on 16 vCPUs (AMD EPYC).", "Together these used 2.7 vCPU-hours."]}}